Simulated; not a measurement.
{"formula": "Y2Ni3Ga", "space_group": "P6_3/mmc", "property": "plasma frequency and Fermi velocity", "method": {"name": "r²SCAN", "program": "The DFT code and BoltzTraP2 26.3.1", "known_error": "In our tests on 28 metals, its plasma frequencies missed the measured ones by 13% in the median and were mostly too high, most of all in the magnets Fe and FeSn, at 1.7 and 2.6 times the measured."}, "notes": ["BoltzTraP2 interpolated the bands from 585 irreducible k-points. The sums over the Fermi surface are at 300 K, without spin–orbit coupling. The plasma frequency is Drude's, unscreened. All electrons are taken to have one mean free path λ, which isn't calculated. Correlations that make electrons heavier are left out."], "structure": {"cell": {"a": 5.224, "c": 8.12}, "sites": [["Y", "4f", "1/3", "2/3", 0.0604], ["Ni", "6h", 0.8323, 0.6646, 0.25], ["Ga", "2a", 0, 0, 0]], "relaxed_in": "r²SCAN", "starting_structure": "a calculated one from the Alexandria database"}, "values": {"plasma_frequency_eV": 3.25, "rms_fermi_velocity_1e5_m_per_s": 3.05, "resistivity_times_mean_free_path_1e-16_ohm_m2": 15.3, "lowest_plasma_frequency_eV": 2.62, "highest_plasma_frequency_eV": 4.24, "resistivity_times_mean_free_path_along_best_axis_1e-16_ohm_m2": 9.34, "resistivity_times_mean_free_path_along_worst_axis_1e-16_ohm_m2": 22.4}, "ground_state": {"method": "r²SCAN", "program": "dft", "energy_above_hull_meV_per_atom": 34, "magnetic_order": "none"}, "notes_on_the_results": {"notes": ["The plasma frequency is 2.62 eV in the ab plane and 4.24 along c, with a root mean square of 3.25. On their own k-mesh, these sums have 0.70 states per eV and atom at the Fermi level.", "The resistivity times λ is 22.4 × 10⁻¹⁶ Ω m² in the ab plane and 9.34 along c, with a harmonic mean of 15.3."]}, "run_times": {"this_property": ["r²SCAN single point with band energies (12 atoms, 320 k-points, bands at 48 k-points): 30 s on 4 vCPUs (Intel Xeon).", "r²SCAN single point with band energies, 6 runs (12 atoms, 320 k-points): from 10 s (bands at 105 k-points) to 41 s (bands at 320 k-points) on 16 vCPUs (Intel Xeon), summing to 2.9 min.", "BoltzTraP2, band interpolation and Boltzmann transport, 4 runs (12 atoms, 10 bands): from 3 s (252 irreducible k-points) to 6 s (585 irreducible k-points) on 4 vCPUs (AMD EPYC), summing to 20 s.", "Together these used 49 vCPU-minutes."]}}